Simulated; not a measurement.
{"formula": "BiMnO(PO4)", "space_group": "P2_1/c", "property": "effective masses", "method": {"name": "r²SCAN+U without spin–orbit coupling or phonons, as the bare bands' conductivity masses, averaged over each edge's carriers at 300 K", "program": "The DFT code and BoltzTraP2 26.3.1"}, "notes": ["A carrier's mass is the harmonic mean over directions.", "The distance to the next band is the least at one k-point, among the states within 0.1 eV of the edge.", "Spin–orbit coupling on its heavy atoms can change the masses markedly.", "The moments are held in their order, which a real crystal may have lost at 300 K. Another order, even of nearly the same energy, can halve or double a heavy mass.", "Values are capped at 50 mₑ. A heavier mass is only rough, and the interpolation's noise can make it far too light.", "These masses can depend strongly on the U, and with the same U two codes differed by a quarter in one of our tests. Real carriers in such a crystal may hop as small polarons, which are left out.", "The remaining notes are on the crystal's structure and ground state.", "In our tests on oxides of divalent Mn or Ni, the gap in r²SCAN with a U was mostly too narrow, by up to 1.8 eV.", "With spin–orbit coupling a gap in r²SCAN+U is usually too narrow, so it needn't be nearer the real one than the gap without.", "r²SCAN+U can choose the wrong magnetic order, or give one to a crystal that really has none."], "caution": "Some of these results are doubtful; see the notes after them.", "structure": {"cell": {"a": 5.37, "b": 11.371, "c": 7.634, "beta": 112.29}, "sites": [["Bi", "4e", 0.0643, 0.0969, 0.1861], ["Mn", "4e", 0.4432, 0.0896, 0.8119], ["P", "4e", 0.1867, 0.6501, 0.9795], ["O", "4e", 0.1198, 0.172, 0.5991], ["O", "4e", 0.2347, 0.0232, 0.9852], ["O", "4e", 0.27, 0.5783, 0.838], ["O", "4e", 0.2709, 0.5823, 0.1677], ["O", "4e", 0.3179, 0.727, 0.5078]], "relaxed_in": "r²SCAN+U (U = 1.7 eV on Mn)", "starting_structure": "a measured one from the Crystallography Open Database"}, "values": {"electron_mass_mₑ": 1.3, "electron_masses_by_direction_mₑ": {"along b": 0.86, "at 4° from the normal to the bc plane": 1.4, "at 4° from c": 2.4}, "electron_density_of_states_mass_mₑ": 1.5, "effective_density_of_conduction_states_at_300_K_per_cm3": 4.4e+19, "distance_to_the_next_conduction_band_of_its_spin_eV": 0.02, "hole_mass_mₑ": "over 50", "hole_masses_by_direction_mₑ": {"along b": "over 50", "along c": "over 50", "normal to the bc plane": "over 50"}, "hole_density_of_states_mass_mₑ": 24, "effective_density_of_valence_states_at_300_K_per_cm3": 2.9e+21, "distance_to_the_next_valence_band_of_its_spin_eV": 0.0}, "ground_state": {"method": "r²SCAN+U", "program": "dft", "energy_above_hull_meV_per_atom": 0, "magnetic_order": "antiferromagnetic"}, "notes_on_the_results": {"notes": ["Holes: 80 mₑ along b, 92 along c and 720 normal to the bc plane, with a harmonic mean of 120. Their density-of-states mass, with all bands and valleys, is 23.6 mₑ. At the edge's own wavevector, the next band of its spin lies 0.05 eV lower. Among the states within 0.1 eV of the edge, that vertical distance falls to zero.", "The magnetic cell is twice as large as the crystal's primitive cell. That folds the bands, so the next band can be the same one, brought from another wavevector.", "The remaining notes are on the crystal's structure and ground state.", "The ground state's band edges weren't searched for again with spin–orbit coupling, so its gap with that may be too wide."], "on_the_method": {"known_error": "We have no test on magnets or on bands as narrow as its holes', whose masses depend strongly on the functional and the U, and whose real carriers often hop as small polarons."}}, "run_times": {"this_property": ["r²SCAN+U single point with band energies, 9 runs (64 atoms, 48 k-points, spin-polarised): from 46 s (bands at 1 k-point) to 4.8 min (bands at 160 k-points) on 16 vCPUs (AMD EPYC), summing to 32 min.", "BoltzTraP2, band interpolation and Boltzmann transport (64 atoms, 20 bands, 411 irreducible k-points): 5 s on 4 vCPUs (AMD EPYC).", "Together these used 8.5 vCPU-hours."]}}